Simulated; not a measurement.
{"formula": "Mg4(CN2)N2", "space_group": "Pnma", "property": "infrared spectrum", "method": {"name": "r²SCAN, from the harmonic vibrations at Γ and the Born charges", "program": "dft", "known_error": "In our tests of r²SCAN on 200 measured infrared and Raman lines of 41 crystals, half of the frequencies were within 1.6% and nine in ten within 7%, soft ones worst, but no intensity was compared with a measurement."}, "notes": ["By symmetry, the optical modes are 18Ag + 9B1g + 18B2g + 9B3g, seen in Raman spectra alone; 17B1u + 8B2u + 17B3u, seen in infrared spectra alone; and 9Au, seen in neither.", "Only a few kinds of bond are examined in naming a mode's motion, so it may also stretch others.", "The lines are at their harmonic, transverse frequencies, and a negative one is imaginary. Stability away from Γ wasn't calculated. Intensities are areas, averaged over directions and for a mole of the formula as it's written. A relative one has the largest as 100, and is null where symmetry forbids the line. Brackets give the direction of the field that is absorbed. Only the main shares of the kinetic energy are given.", "The remaining notes are on the crystal's structure and ground state.", "The gap in r²SCAN is typically 20 to 30% too narrow, by our tests."], "caution": "Some of these results are doubtful; see the notes after them.", "structure": {"cell": {"a": 10.144, "b": 3.172, "c": 12.455}, "sites": [["Mg", "4c", 0.1062, 0.25, 0.0495], ["Mg", "4c", 0.1451, 0.25, 0.6376], ["Mg", "4c", 0.3641, 0.25, 0.3405], ["Mg", "4c", 0.3834, 0.25, 0.7377], ["C", "4c", 0.1186, 0.25, 0.4255], ["N", "4c", 0.0181, 0.25, 0.3697], ["N", "4c", 0.0193, 0.25, 0.8871], ["N", "4c", 0.2216, 0.25, 0.4768], ["N", "4c", 0.2438, 0.25, 0.2022]], "relaxed_in": "r²SCAN", "starting_structure": "a calculated one from the Alexandria database"}, "values": {"infrared_active_lines": 42, "strongest_line_cm-1": null, "as_calculated_for_the_unstable_structure": {"strongest_line_cm-1": 2119, "its_intensity_km_per_mol": 1463, "total_intensity_km_per_mol": 7674, "highest_polar_longitudinal_frequency_cm-1": 2159, "lines": [{"frequency_cm-1": -86, "symmetry": "B2u (∥ b)", "relative_intensity": 6, "raman_active": false, "kinetic_energy": "N 75%"}, {"frequency_cm-1": -78, "symmetry": "Au", "relative_intensity": null, "raman_active": false, "kinetic_energy": "N 77%, C 20%", "motion": "shifts CN₂ groups"}, {"frequency_cm-1": -77, "symmetry": "B3g", "relative_intensity": null, "raman_active": true, "kinetic_energy": "N 82%", "motion": "turns CN₂ groups"}, {"frequency_cm-1": -73, "symmetry": "B1g", "relative_intensity": null, "raman_active": true, "kinetic_energy": "N 83%", "motion": "turns CN₂ groups"}, {"frequency_cm-1": 85, "symmetry": "Ag", "relative_intensity": null, "raman_active": true, "kinetic_energy": "Mg 61%, N 32%"}, {"frequency_cm-1": 113, "symmetry": "Au", "relative_intensity": null, "raman_active": false, "kinetic_energy": "Mg 62%, N 38%"}, {"frequency_cm-1": 114, "symmetry": "B1g", "relative_intensity": null, "raman_active": true, "kinetic_energy": "Mg 72%, N 26%"}, {"frequency_cm-1": 121, "symmetry": "B3g", "relative_intensity": null, "raman_active": true, "kinetic_energy": "N 62%, C 19%, Mg 19%", "motion": "shifts CN₂ groups"}, {"frequency_cm-1": 129, "symmetry": "B1g", "relative_intensity": null, "raman_active": true, "kinetic_energy": "N 76%"}, {"frequency_cm-1": 132, "symmetry": "B3u (∥ a)", "relative_intensity": 2, "raman_active": false, "kinetic_energy": "Mg 62%, N 32%"}, {"frequency_cm-1": 134, "symmetry": "Au", "relative_intensity": null, "raman_active": false, "kinetic_energy": "N 67%, Mg 23%"}, {"frequency_cm-1": 138, "symmetry": "B2u (∥ b)", "relative_intensity": 6, "raman_active": false, "kinetic_energy": "N 75%, Mg 16%"}, {"frequency_cm-1": 141, "symmetry": "B1u (∥ c)", "relative_intensity": 2, "raman_active": false, "kinetic_energy": "Mg 66%, N 27%"}, {"frequency_cm-1": 149, "symmetry": "Ag", "relative_intensity": null, "raman_active": true, "kinetic_energy": "Mg 59%, N 32%"}, {"frequency_cm-1": 150, "symmetry": "B3g", "relative_intensity": null, "raman_active": true, "kinetic_energy": "Mg 62%, N 37%"}, {"frequency_cm-1": 152, "symmetry": "B2g", "relative_intensity": null, "raman_active": true, "kinetic_energy": "Mg 52%, N 36%"}, {"frequency_cm-1": 157, "symmetry": "B3u (∥ a)", "relative_intensity": 3, "raman_active": false, "kinetic_energy": "Mg 79%, N 18%"}, {"frequency_cm-1": 160, "symmetry": "B1u (∥ c)", "relative_intensity": 3, "raman_active": false, "kinetic_energy": "Mg 53%, N 38%"}, {"frequency_cm-1": 176, "symmetry": "Au", "relative_intensity": null, "raman_active": false, "kinetic_energy": "Mg 78%, N 21%"}, {"frequency_cm-1": 204, "symmetry": "B2g", "relative_intensity": null, "raman_active": true, "kinetic_energy": "Mg 59%, N 41%"}, {"frequency_cm-1": 206, "symmetry": "B3u (∥ a)", "relative_intensity": 0, "raman_active": false, "kinetic_energy": "N 67%, Mg 18%, C 15%"}, {"frequency_cm-1": 206, "symmetry": "B1u (∥ c)", "relative_intensity": 3, "raman_active": false, "kinetic_energy": "Mg 68%, N 24%"}, {"frequency_cm-1": 208, "symmetry": "Ag", "relative_intensity": null, "raman_active": true, "kinetic_energy": "Mg 56%, N 41%"}, {"frequency_cm-1": 221, "symmetry": "B2u (∥ b)", "relative_intensity": 0, "raman_active": false, "kinetic_energy": "Mg 83%, N 16%"}, {"frequency_cm-1": 229, "symmetry": "B3g", "relative_intensity": null, "raman_active": true, "kinetic_energy": "Mg 79%, N 21%"}, {"frequency_cm-1": 230, "symmetry": "Ag", "relative_intensity": null, "raman_active": true, "kinetic_energy": "Mg 50%, N 43%"}, {"frequency_cm-1": 234, "symmetry": "B2g", "relative_intensity": null, "raman_active": true, "kinetic_energy": "Mg 76%, N 21%"}, {"frequency_cm-1": 242, "symmetry": "B3u (∥ a)", "relative_intensity": 30, "raman_active": false, "kinetic_energy": "Mg 69%, N 25%"}, {"frequency_cm-1": 244, "symmetry": "B2g", "relative_intensity": null, "raman_active": true, "kinetic_energy": "N 44%, Mg 40%, C 16%"}, {"frequency_cm-1": 251, "symmetry": "Ag", "relative_intensity": null, "raman_active": true, "kinetic_energy": "Mg 85%"}, {"frequency_cm-1": 252, "symmetry": "B1g", "relative_intensity": null, "raman_active": true, "kinetic_energy": "Mg 89%"}, {"frequency_cm-1": 254, "symmetry": "B1u (∥ c)", "relative_intensity": 21, "raman_active": false, "kinetic_energy": "Mg 55%, N 41%"}, {"frequency_cm-1": 255, "symmetry": "B1g", "relative_intensity": null, "raman_active": true, "kinetic_energy": "Mg 92%"}, {"frequency_cm-1": 260, "symmetry": "B3u (∥ a)", "relative_intensity": 0, "raman_active": false, "kinetic_energy": "Mg 67%, N 30%"}, {"frequency_cm-1": 261, "symmetry": "B2u (∥ b)", "relative_intensity": 0, "raman_active": false, "kinetic_energy": "Mg 95%"}, {"frequency_cm-1": 266, "symmetry": "B3g", "relative_intensity": null, "raman_active": true, "kinetic_energy": "Mg 96%"}, {"frequency_cm-1": 267, "symmetry": "Ag", "relative_intensity": null, "raman_active": true, "kinetic_energy": "N 52%, Mg 31%, C 17%", "motion": "shifts CN₂ groups"}, {"frequency_cm-1": 268, "symmetry": "Au", "relative_intensity": null, "raman_active": false, "kinetic_energy": "Mg 99%"}, {"frequency_cm-1": 269, "symmetry": "B3u (∥ a)", "relative_intensity": 6, "raman_active": false, "kinetic_energy": "Mg 69%, N 24%"}, {"frequency_cm-1": 273, "symmetry": "B2g", "relative_intensity": null, "raman_active": true, "kinetic_energy": "Mg 88%"}, {"frequency_cm-1": 277, "symmetry": "B2g", "relative_intensity": null, "raman_active": true, "kinetic_energy": "Mg 81%, N 18%"}, {"frequency_cm-1": 278, "symmetry": "B2u (∥ b)", "relative_intensity": 2, "raman_active": false, "kinetic_energy": "Mg 93%"}, {"frequency_cm-1": 279, "symmetry": "B1g", "relative_intensity": null, "raman_active": true, "kinetic_energy": "Mg 95%"}, {"frequency_cm-1": 280, "symmetry": "B3g", "relative_intensity": null, "raman_active": true, "kinetic_energy": "Mg 96%"}, {"frequency_cm-1": 282, "symmetry": "B1u (∥ c)", "relative_intensity": 0, "raman_active": false, "kinetic_energy": "N 45%, Mg 42%"}, {"frequency_cm-1": 283, "symmetry": "Au", "relative_intensity": null, "raman_active": false, "kinetic_energy": "Mg 92%"}, {"frequency_cm-1": 298, "symmetry": "B2g", "relative_intensity": null, "raman_active": true, "kinetic_energy": "N 61%, C 20%, Mg 19%", "motion": "shifts CN₂ groups"}, {"frequency_cm-1": 319, "symmetry": "Ag", "relative_intensity": null, "raman_active": true, "kinetic_energy": "Mg 78%, N 20%", "motion": "stretches Mg–N"}, {"frequency_cm-1": 325, "symmetry": "B3u (∥ a)", "relative_intensity": 0, "raman_active": false, "kinetic_energy": "Mg 61%, N 36%"}, {"frequency_cm-1": 329, "symmetry": "Ag", "relative_intensity": null, "raman_active": true, "kinetic_energy": "Mg 82%"}, {"frequency_cm-1": 332, "symmetry": "B1u (∥ c)", "relative_intensity": 3, "raman_active": false, "kinetic_energy": "Mg 84%"}, {"frequency_cm-1": 339, "symmetry": "B1u (∥ c)", "relative_intensity": 0, "raman_active": false, "kinetic_energy": "Mg 75%, N 25%", "motion": "stretches Mg–N"}, {"frequency_cm-1": 352, "symmetry": "B2g", "relative_intensity": null, "raman_active": true, "kinetic_energy": "Mg 89%"}, {"frequency_cm-1": 373, "symmetry": "B1u (∥ c)", "relative_intensity": 9, "raman_active": false, "kinetic_energy": "Mg 80%, N 18%"}, {"frequency_cm-1": 374, "symmetry": "B2g", "relative_intensity": null, "raman_active": true, "kinetic_energy": "Mg 66%, N 30%"}, {"frequency_cm-1": 384, "symmetry": "B2g", "relative_intensity": null, "raman_active": true, "kinetic_energy": "Mg 72%, N 24%", "motion": "stretches Mg–N"}, {"frequency_cm-1": 388, "symmetry": "B1u (∥ c)", "relative_intensity": 0, "raman_active": false, "kinetic_energy": "N 53%, Mg 40%", "motion": "stretches Mg–N"}, {"frequency_cm-1": 394, "symmetry": "B3u (∥ a)", "relative_intensity": 6, "raman_active": false, "kinetic_energy": "Mg 58%, N 33%", "motion": "stretches Mg–N"}, {"frequency_cm-1": 397, "symmetry": "Ag", "relative_intensity": null, "raman_active": true, "kinetic_energy": "N 52%, Mg 37%", "motion": "stretches Mg–N"}, {"frequency_cm-1": 418, "symmetry": "Ag", "relative_intensity": null, "raman_active": true, "kinetic_energy": "Mg 79%, N 20%"}, {"frequency_cm-1": 425, "symmetry": "B3u (∥ a)", "relative_intensity": 0, "raman_active": false, "kinetic_energy": "Mg 68%, N 32%", "motion": "stretches Mg–N"}, {"frequency_cm-1": 428, "symmetry": "B2g", "relative_intensity": null, "raman_active": true, "kinetic_energy": "Mg 61%, N 33%", "motion": "stretches Mg–N"}, {"frequency_cm-1": 430, "symmetry": "B1u (∥ c)", "relative_intensity": 56, "raman_active": false, "kinetic_energy": "Mg 54%, N 45%", "motion": "stretches Mg–N"}, {"frequency_cm-1": 439, "symmetry": "Ag", "relative_intensity": null, "raman_active": true, "kinetic_energy": "Mg 90%"}, {"frequency_cm-1": 461, "symmetry": "B3u (∥ a)", "relative_intensity": 0, "raman_active": false, "kinetic_energy": "Mg 75%, N 24%"}, {"frequency_cm-1": 475, "symmetry": "B1u (∥ c)", "relative_intensity": 4, "raman_active": false, "kinetic_energy": "N 60%, Mg 40%", "motion": "stretches Mg–N"}, {"frequency_cm-1": 483, "symmetry": "Ag", "relative_intensity": null, "raman_active": true, "kinetic_energy": "N 60%, Mg 39%", "motion": "stretches Mg–N"}, {"frequency_cm-1": 487, "symmetry": "B3u (∥ a)", "relative_intensity": 32, "raman_active": false, "kinetic_energy": "Mg 52%, N 48%", "motion": "stretches Mg–N"}, {"frequency_cm-1": 512, "symmetry": "B2g", "relative_intensity": null, "raman_active": true, "kinetic_energy": "N 89%", "motion": "stretches Mg–N"}, {"frequency_cm-1": 519, "symmetry": "B1u (∥ c)", "relative_intensity": 14, "raman_active": false, "kinetic_energy": "N 59%, Mg 37%", "motion": "stretches Mg–N"}, {"frequency_cm-1": 523, "symmetry": "Au", "relative_intensity": null, "raman_active": false, "kinetic_energy": "N 80%, Mg 20%", "motion": "stretches Mg–N"}, {"frequency_cm-1": 524, "symmetry": "B3g", "relative_intensity": null, "raman_active": true, "kinetic_energy": "N 80%, Mg 20%", "motion": "stretches Mg–N"}, {"frequency_cm-1": 525, "symmetry": "B2u (∥ b)", "relative_intensity": 85, "raman_active": false, "kinetic_energy": "N 79%, Mg 21%", "motion": "stretches Mg–N"}, {"frequency_cm-1": 525, "symmetry": "B1g", "relative_intensity": null, "raman_active": true, "kinetic_energy": "N 80%, Mg 20%", "motion": "stretches Mg–N"}, {"frequency_cm-1": 536, "symmetry": "B2u (∥ b)", "relative_intensity": 16, "raman_active": false, "kinetic_energy": "N 78%, Mg 22%", "motion": "stretches Mg–N"}, {"frequency_cm-1": 537, "symmetry": "Au", "relative_intensity": null, "raman_active": false, "kinetic_energy": "N 78%, Mg 22%", "motion": "stretches Mg–N"}, {"frequency_cm-1": 542, "symmetry": "Ag", "relative_intensity": null, "raman_active": true, "kinetic_energy": "N 83%", "motion": "stretches Mg–N"}, {"frequency_cm-1": 544, "symmetry": "B1g", "relative_intensity": null, "raman_active": true, "kinetic_energy": "N 80%, Mg 20%", "motion": "stretches Mg–N"}, {"frequency_cm-1": 545, "symmetry": "B3g", "relative_intensity": null, "raman_active": true, "kinetic_energy": "N 80%, Mg 20%", "motion": "stretches Mg–N"}, {"frequency_cm-1": 549, "symmetry": "B3u (∥ a)", "relative_intensity": 12, "raman_active": false, "kinetic_energy": "N 62%, Mg 31%", "motion": "stretches Mg–N"}, {"frequency_cm-1": 575, "symmetry": "Ag", "relative_intensity": null, "raman_active": true, "kinetic_energy": "N 78%, Mg 22%", "motion": "stretches Mg–N"}, {"frequency_cm-1": 577, "symmetry": "B3u (∥ a)", "relative_intensity": 36, "raman_active": false, "kinetic_energy": "N 71%, Mg 20%", "motion": "stretches Mg–N"}, {"frequency_cm-1": 584, "symmetry": "Ag", "relative_intensity": null, "raman_active": true, "kinetic_energy": "N 84%", "motion": "stretches Mg–N"}, {"frequency_cm-1": 587, "symmetry": "B1u (∥ c)", "relative_intensity": 4, "raman_active": false, "kinetic_energy": "N 76%, Mg 23%", "motion": "stretches Mg–N"}, {"frequency_cm-1": 587, "symmetry": "B2g", "relative_intensity": null, "raman_active": true, "kinetic_energy": "N 63%, Mg 30%", "motion": "stretches Mg–N"}, {"frequency_cm-1": 592, "symmetry": "B3u (∥ a)", "relative_intensity": 0, "raman_active": false, "kinetic_energy": "N 90%", "motion": "stretches Mg–N"}, {"frequency_cm-1": 607, "symmetry": "B2g", "relative_intensity": null, "raman_active": true, "kinetic_energy": "N 66%, Mg 32%", "motion": "stretches Mg–N"}, {"frequency_cm-1": 628, "symmetry": "B1u (∥ c)", "relative_intensity": 3, "raman_active": false, "kinetic_energy": "N 62%, C 25%", "motion": "stretches Mg–N"}, {"frequency_cm-1": 641, "symmetry": "B2g", "relative_intensity": null, "raman_active": true, "kinetic_energy": "N 78%, Mg 21%", "motion": "stretches Mg–N"}, {"frequency_cm-1": 652, "symmetry": "B2u (∥ b)", "relative_intensity": 3, "raman_active": false, "kinetic_energy": "C 68%, N 32%", "motion": "bends CN₂ groups"}, {"frequency_cm-1": 652, "symmetry": "Au", "relative_intensity": null, "raman_active": false, "kinetic_energy": "C 68%, N 31%", "motion": "bends CN₂ groups"}, {"frequency_cm-1": 654, "symmetry": "B3g", "relative_intensity": null, "raman_active": true, "kinetic_energy": "C 68%, N 32%", "motion": "bends CN₂ groups"}, {"frequency_cm-1": 654, "symmetry": "B1g", "relative_intensity": null, "raman_active": true, "kinetic_energy": "C 68%, N 32%", "motion": "bends CN₂ groups"}, {"frequency_cm-1": 665, "symmetry": "B3u (∥ a)", "relative_intensity": 1, "raman_active": false, "kinetic_energy": "C 54%, N 43%", "motion": "bends CN₂ groups"}, {"frequency_cm-1": 668, "symmetry": "Ag", "relative_intensity": null, "raman_active": true, "kinetic_energy": "C 61%, N 38%", "motion": "bends CN₂ groups"}, {"frequency_cm-1": 674, "symmetry": "B2g", "relative_intensity": null, "raman_active": true, "kinetic_energy": "C 54%, N 43%", "motion": "bends CN₂ groups"}, {"frequency_cm-1": 675, "symmetry": "B1u (∥ c)", "relative_intensity": 0, "raman_active": false, "kinetic_energy": "N 51%, C 38%", "motion": "bends CN₂ groups"}, {"frequency_cm-1": 1290, "symmetry": "B3u (∥ a)", "relative_intensity": 0, "raman_active": false, "kinetic_energy": "N 100%", "motion": "stretches C–N symmetrically"}, {"frequency_cm-1": 1291, "symmetry": "B1u (∥ c)", "relative_intensity": 0, "raman_active": false, "kinetic_energy": "N 100%", "motion": "stretches C–N symmetrically"}, {"frequency_cm-1": 1292, "symmetry": "Ag", "relative_intensity": null, "raman_active": true, "kinetic_energy": "N 100%", "motion": "stretches C–N symmetrically"}, {"frequency_cm-1": 1292, "symmetry": "B2g", "relative_intensity": null, "raman_active": true, "kinetic_energy": "N 100%", "motion": "stretches C–N symmetrically"}, {"frequency_cm-1": 2078, "symmetry": "Ag", "relative_intensity": null, "raman_active": true, "kinetic_energy": "C 71%, N 29%", "motion": "stretches C–N antisymmetrically"}, {"frequency_cm-1": 2094, "symmetry": "B2g", "relative_intensity": null, "raman_active": true, "kinetic_energy": "C 71%, N 29%", "motion": "stretches C–N antisymmetrically"}, {"frequency_cm-1": 2118, "symmetry": "B1u (∥ c)", "relative_intensity": 53, "raman_active": false, "kinetic_energy": "C 71%, N 29%", "motion": "stretches C–N antisymmetrically"}, {"frequency_cm-1": 2119, "symmetry": "B3u (∥ a)", "relative_intensity": 100, "raman_active": false, "kinetic_energy": "C 71%, N 29%", "motion": "stretches C–N antisymmetrically"}]}}, "ground_state": {"method": "r²SCAN", "program": "dft", "energy_above_hull_meV_per_atom": 77, "magnetic_order": "none"}, "notes_on_the_results": {"notes": ["The second strongest line, at 525 cm⁻¹, is 85% as strong as the strongest, so a small error could make them change places. No line or strength counts as a value, since the structure is unstable.", "The Born charges, as means over directions and each element's atoms, are 1.96 for Mg, 1.15 for C and −2.24 for N. A line's dipole needn't follow from the mean Born charges, since their principal values run from 1.53 to 2.43 for Mg, from −0.12 to 3.66 for C and from −3.36 to −0.97 for N.", "An imaginary frequency means that in r²SCAN the crystal would distort along that vibration. Moving the atoms along the vibration at 86i cm⁻¹ would lower the space group to Pna2_1."]}, "run_times": {"this_property": ["r²SCAN DFPT Γ-point phonons, permittivity and Born charges with their ground state (36 atoms, 60 k-points, further k-points of its own for the field's response): 8 s on one H100 GPU."]}}